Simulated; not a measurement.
{"formula": "Mg5Ir2AgIn2", "space_group": "P4/mbm", "property": "Mössbauer parameters", "of": {"nucleus": "193Ir"}, "method": {"name": "r²SCAN", "program": "dft", "known_error": "These runs use's own PAW data, which differ from the ground state's."}, "notes": ["Spin–orbit coupling is left out, which can move the gradients at and beside Ir and In. In our tests it moved some heavy elements' by next to nothing, and Bi's in Bi₂Se₃ by over half."], "structure": {"cell": {"a": 9.529, "c": 4.169}, "sites": [["Mg", "2c", 0, 0.5, 0.5], ["Mg", "8j", 0.0784, 0.2059, 0.5], ["Ir", "4g", 0.3789, 0.8789, 0], ["Ag", "2a", 0, 0, 0], ["In", "4g", 0.172, 0.672, 0]], "relaxed_in": "r²SCAN", "starting_structure": "a calculated one from the Alexandria database"}, "values": {"sites": {"Ir": {"isomer_shift_mm_per_s": 0.03, "quadrupole_splitting_mm_per_s": 0.76, "Vzz_1e21_V_per_m2": 4.83, "asymmetry": 0.3, "Vzz_axis": "along c"}}}, "ground_state": {"method": "r²SCAN", "program": "dft", "energy_above_hull_meV_per_atom": 100, "magnetic_order": "none"}, "notes_on_the_results": {"notes": ["The parameters are for atoms at rest. Velocities are for the γ ray of 73 keV. The splitting has the sign of eQVzz, for the ground level's tabulated quadrupole moment Q of +751 mb (Stone, IAEA, INDC(NDS)-0833, 2021).", "By Löwdin's projections in the DFT code, Ir's d orbitals hold 8.61 electrons, and dxy + dx²−y² − (dxz + dyz)/2 − dz² is −0.17, with z along the axis of Vzz. These counts move charge from anions to cations, so they compare only between sites with like neighbours, and to about 0.03 electron. A positive imbalance makes Vzz more positive, but uneven p orbitals, which aren't counted, often outweigh it.", "The isomer shift is against Ir metal, from the density at the nucleus by a straight line that is fitted to the measured shifts of 7 sites. So few sites make the known error itself unsure, and five of them are complex ions, which we calculated in salts of our own choice."]}, "run_times": {"this_property": ["r²SCAN single point with electric field gradients (20 atoms, 500 k-points): 2.9 min on 4 vCPUs (Intel Xeon).", "r²SCAN single point with electric field gradients on a coarser k-mesh as a check (20 atoms, 224 k-points): 88 s on 4 vCPUs (Intel Xeon).", "r²SCAN single point (20 atoms, 224 k-points): 25 s on 16 vCPUs (Intel Xeon).", "Together these used 24 vCPU-minutes."]}}